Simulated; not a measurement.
{"formula": "Rb3KMg2Sn2", "space_group": "Pm", "property": "band gap", "method": {"name": "HSE06, without phonons or spin–orbit coupling, but for the values that name the coupling", "program": "dft", "known_error": "In our tests on 27 semiconductors to which it gave under 1 eV, HSE06 missed the measured gap by 0.2 eV on average."}, "notes": ["The change that spin–orbit coupling makes to the gap is from HSE06 made self-consistent with it.", "Coordinates of k are in the reciprocal axes of the conventional cell."], "values": {"band_gap_eV": 0.44, "gap_type": "indirect", "valence_top_at": "zone-boundary point k = (0.5, 0, −0.5)", "conduction_bottom_at": "Γ", "least_direct_gap_eV": 0.76, "least_direct_gap_at": "Γ", "band_gap_with_spin_orbit_eV": 0.45, "least_direct_gap_with_spin_orbit_eV": 0.75}, "structure": {"cell": {"a": 7.193, "b": 6.641, "c": 7.303, "beta": 103.91}, "sites": [["Rb", "1a", 0, 0, 0], ["Rb", "1a", 0.3428, 0, 0.6649], ["Rb", "1b", 0.0747, 0.5, 0.3894], ["K", "1b", 0.7307, 0.5, 0.724], ["Mg", "2c", 0.5388, 0.2499, 0.1974], ["Sn", "1a", 0.7861, 0, 0.4504], ["Sn", "1b", 0.2947, 0.5, 0.9413]], "relaxed_in": "r²SCAN", "starting_structure": "a calculated one from the Open Quantum Materials Database"}, "ground_state": {"method": "r²SCAN", "program": "dft", "energy_above_hull_meV_per_atom": 2, "band_gap_eV": 0.42, "band_gap_with_spin_orbit_eV": 0.42, "magnetic_order": "none"}, "run_times": {"this_property": ["HSE06 single point with band energies, 2 runs (8 atoms): 8 s (12 k-points, bands at 1 k-point) and 26 s (40 k-points, bands at 5 k-points) on 16 vCPUs (Intel Xeon).", "HSE06+SOC single point with band energies (8 atoms, 12 k-points, bands at 1 k-point): 48 s on 16 vCPUs (Intel Xeon).", "Together these used 22 vCPU-minutes."]}}